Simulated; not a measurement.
{"formula": "Ti(AsO4)F", "space_group": "C2/c", "property": "Seebeck coefficient against doping and temperature", "of": {"carriers": "holes"}, "method": {"name": "Boltzmann equation at a constant relaxation time, on r²SCAN's bands with spin–orbit coupling", "program": "The DFT code and BoltzTraP2 26.3.1", "known_error": "In our only tests with gaps over 1 eV in r²SCAN, on three oxides and TiCoSb, whose gaps reach 2.2 eV, it fell short of all 14 measured coefficients, typically by a third."}, "notes": ["BoltzTraP2 interpolated the bands from 170 k-points that symmetry leaves distinct, and misses further points near the edges by about 1 meV.", "Each mass is that of one parabolic band with as many holes and the same conductivity or Seebeck coefficient.", "The values without an axis are for grains of all orientations side by side. In so low a symmetry the axes are the conductivity's principal ones, which are found anew at each doping and temperature.", "While one sign of carrier conducts, the coefficient depends on how the relaxation time changes with energy, and not on its length. The second set of values has scattering in proportion to the density of states, which in doped crystals missed measurements by more, nearly always falling short, and sometimes had the wrong sign.", "Doping only moves the Fermi level in the static crystal's bands, which is crude at 10²¹ per cm³. Phonon drag and polarons are left out, and whether the crystal can be so doped or so heated isn't calculated.", "The remaining notes are on the crystal's structure and ground state.", "In a wide-gap oxide of Ti, V, Nb, Ta, Mo or W, the gap in r²SCAN is typically 0 to 15% below the measured edge of absorption, by our tests."], "caution": "Some of these results are doubtful; see the notes after them.", "structure": {"cell": {"a": 7.58, "b": 7.289, "c": 7.474, "beta": 119.65}, "sites": [["Ti", "4c", 0.25, 0.25, 0], ["As", "4e", 0, 0.1342, 0.25], ["O", "8f", 0.1156, 0.2702, 0.1589], ["O", "8f", 0.1716, -0.0007, 0.9412], ["F", "4e", 0, 0.6797, 0.25]], "relaxed_in": "r²SCAN", "starting_structure": "a guess, made by putting other elements into another crystal's structure, and relaxing or resizing it with learned potentials"}, "values": {"net_doping_per_cm3": [1e+18, 1e+19, 1e+20, 1e+21], "seebeck_coefficient_microvolt_per_K": {"300 K": [649, 451, 257, 98], "600 K": [754, 556, 360, 179], "900 K": [824, 626, 428, 240]}, "seebeck_coefficient_with_scattering_by_density_of_states_microvolt_per_K": {"300 K": [591, 393, 200, 26], "600 K": [679, 481, 284, 97], "900 K": [742, 543, 346, 156]}, "seebeck_coefficient_by_axis_microvolt_per_K": {"best conducting": {"300 K": [638, 440, 245, 113], "600 K": [765, 567, 370, 187], "900 K": [829, 631, 434, 243]}, "second": {"300 K": [659, 461, 268, 78], "600 K": [740, 542, 346, 168], "900 K": [817, 619, 422, 236]}, "third": {"300 K": [659, 461, 267, 110], "600 K": [764, 566, 369, 183], "900 K": [826, 628, 431, 240]}}, "conductivity_over_relaxation_time_1e18_per_ohm_m_s": {"300 K": [0.0085, 0.085, 0.84, 6.7], "600 K": [0.0058, 0.058, 0.57, 4.9], "900 K": [0.0042, 0.042, 0.42, 3.8]}, "conductivity_over_relaxation_time_by_axis_1e18_per_ohm_m_s": {"best conducting": {"300 K": [0.012, 0.12, 1.2, 8.5], "600 K": [0.0072, 0.072, 0.71, 6.4], "900 K": [0.0054, 0.054, 0.54, 5.0]}, "second": {"300 K": [0.0097, 0.097, 0.96, 8.1], "600 K": [0.0072, 0.072, 0.7, 5.6], "900 K": [0.005, 0.049, 0.49, 4.4]}, "third": {"300 K": [0.0041, 0.041, 0.4, 3.5], "600 K": [0.003, 0.03, 0.3, 2.6], "900 K": [0.0023, 0.023, 0.22, 2.1]}}, "fermi_level_below_the_valence_band_top_eV": {"300 K": [-0.13, -0.07, -0.01, 0.09], "600 K": [-0.33, -0.21, -0.09, 0.04], "900 K": [-0.57, -0.39, -0.21, -0.02]}, "conductivity_mass_in_electron_masses": {"300 K": [3.3, 3.3, 3.4, 4.2], "600 K": [4.8, 4.9, 4.9, 5.8], "900 K": [6.7, 6.7, 6.8, 7.4]}, "seebeck_mass_in_electron_masses": {"300 K": [3.3, 3.3, 3.4, 3.5], "600 K": [3.8, 3.8, 3.8, 4.0], "900 K": [4.3, 4.3, 4.3, 4.5]}, "highest_power_factor_over_relaxation_time_1e10_W_per_m_K2_s": {"300 K": 7.3, "600 K": 16, "900 K": 22}, "doping_at_that_power_factor_per_cm3": {"300 K": 4e+20, "600 K": 1e+21, "900 K": 1e+21}, "seebeck_coefficient_at_that_power_factor_microvolt_per_K": {"300 K": 150, "600 K": 179, "900 K": 240}, "gap_of_these_bands_eV": 3.26}, "ground_state": {"method": "r²SCAN", "program": "dft", "energy_above_hull_meV_per_atom": 0, "magnetic_order": "none"}, "notes_on_the_results": {"notes": ["The bands have a gap of 3.26 eV, against a gap of 3.26 eV without spin–orbit coupling.", "Within 0.3 eV of their top, the valence bands have maxima at Γ (one valley), at a point near k = (0, 0.39, 0) (2 valleys, 0.24 eV lower) and at the zone-boundary point k = (0.5, 0.5, −0.5) (2 valleys, 0.24 eV lower). Here k is in the reciprocal axes of the conventional cell. Valleys with a barrier of under 15 meV between them count as one.", "The highest power factor is sought among the dopings of 10¹⁷ to 10²¹ per cm³ that give the coefficient the carriers' own sign, and leave the Fermi level within 0.5 eV of the gap. At 600 and 900 K it is still rising at one of those limits."]}, "run_times": {"this_property": ["r²SCAN+SOC single point with band energies, 2 runs (14 atoms, 63 k-points): 18 s (bands at 63 k-points) and 30 s (bands at 147 k-points) on 16 vCPUs (Intel Xeon).", "BoltzTraP2, band interpolation and Boltzmann transport (14 atoms, 15 bands, 170 irreducible k-points): 6 s on 4 vCPUs (Intel Xeon).", "BoltzTraP2, band interpolation and search for valleys (14 atoms, 15 bands, 170 irreducible k-points): 3 s on 4 vCPUs (Intel Xeon).", "Together these used 13 vCPU-minutes."]}}